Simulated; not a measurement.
{"formula": "Nd2GeB2O8", "space_group": "Pbcn", "property": "effective masses", "method": {"name": "r²SCAN without spin–orbit coupling or phonons, as the bare bands' conductivity masses, averaged over each edge's carriers at 300 K", "program": "Our DFT code and BoltzTraP2 26.3.1"}, "notes": ["A carrier's mass is the harmonic mean over directions.", "The distance to the next band is the least at one k-point, among the states within 0.1 eV of the edge.", "Real 4f levels, which are left out, can lie within the gap, and then take the place of a band edge.", "The remaining notes are on the crystal's structure and ground state.", "Nd is calculated as trivalent, with its 4f electrons held in the core, so their moment and levels are left out. Its PAW file is pslibrary's, regenerated with an added f projector that was set by agreement with VASP.", "The gap in r²SCAN is usually too narrow, but the 4f levels that are left out, above all Pr's and Tb's, can really lie inside a wide gap, and make the real one narrower still."], "caution": "Some of these results are doubtful; see the notes after them.", "structure": {"cell": {"a": 13.746, "b": 4.487, "c": 9.499}, "sites": [["Nd", "8d", 0.1405, 0.0431, 0.0263], ["Ge", "4c", 0, 0.5756, 0.25], ["B", "8d", 0.2002, 0.4663, 0.2956], ["O", "8d", 0.0046, 0.2063, 0.8994], ["O", "8d", 0.1061, 0.3499, 0.2335], ["O", "8d", 0.1923, 0.461, 0.4461], ["O", "8d", 0.2194, 0.2275, 0.7396]], "relaxed_in": "r²SCAN", "starting_structure": "a measured one from the Crystallography Open Database"}, "values": {"electron_mass_mₑ": 0.79, "electron_masses_by_direction_mₑ": {"along b": 0.67, "along c": 0.68, "along a": 1.2}, "electron_density_of_states_mass_mₑ": 0.78, "effective_density_of_conduction_states_at_300_K_per_cm3": 1.7e+19, "conduction_bottom_at": "Γ", "distance_to_the_next_conduction_band_eV": 0.11, "hole_mass_mₑ": 7.5, "hole_masses_by_direction_mₑ": {"along b": 4.0, "along c": 9.3, "along a": 23}, "hole_density_of_states_mass_mₑ": 9.4, "effective_density_of_valence_states_at_300_K_per_cm3": 7.2e+20, "valence_top_at": "Γ", "distance_to_the_next_valence_band_eV": 0.0}, "ground_state": {"method": "r²SCAN", "program": "our DFT code", "energy_above_hull_meV_per_atom": 0, "magnetic_order_without_4f_moments": "none"}, "notes_on_the_results": {"on_the_method": {"known_error": "We have no test on bands as narrow as its holes', whose masses depend strongly on the functional, and whose real carriers often hop as small polarons."}}, "run_times": {"this_property": ["Our DFT code, r²SCAN single point with band energies, 6 runs (52 atoms, 16 k-points): from 12 s (bands at 7 k-points) to 2.1 min (bands at 320 k-points) on 16 vCPUs (AMD EPYC), summing to 6.8 min.", "Our DFT code, r²SCAN single point with band energies (52 atoms, 16 k-points, bands at 1 k-point): 22 s on 4 vCPUs (AMD EPYC).", "BoltzTraP2, band interpolation and Boltzmann transport (52 atoms, 12 bands, 367 irreducible k-points): 22 s on 4 vCPUs (AMD EPYC).", "Together these used 1.9 vCPU-hours."]}}